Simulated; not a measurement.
{"formula": "La6IrO12", "space_group": "R-3", "property": "lattice thermal conductivity", "of": {"temperature_K": 600}, "method": {"name": "the phonons' Boltzmann equation with three-phonon, four-phonon and isotope scattering but none by spins, and wave-like tunnelling between branches, on forces from r²SCAN", "program": "The DFT code, phono3py 4.13 and FourPhonon 1.3, with our own scripts for the force constants", "known_error": "In our test of r²SCAN near 300 K on 7 crystals with such strongly damped phonons, it was typically a factor of 1.4 from the measured value, and mostly too low. None of those was a metal or a magnet, or held hydrogen."}, "notes": ["The crystal is taken as perfectly ordered, and any mixing of its elements on one kind of site, as in a solid solution, would usually lower the conductivity, and greatly if their masses differ widely.", "The conductivity is a mean over directions, for the perfect lattice as it is at 0 K, whether or not that survives to this temperature.", "The force constants were fitted to the forces in 38 randomly displaced supercells, with Born charges found by perturbation theory with PBEsol+U, on the crystal as relaxed in that, with a U of 2.5 eV on Ir.", "The strongest bonds set the cubic forces' share, which says little of a loosely held atom.", "The carriers' medians are weighted by the heat that each mode carries, and that of the free path needn't be the product of the other two. These medians follow whichever modes still carry the heat, so more scattering can raise them.", "Branches are counted from the lowest at each wavevector.", "The phonons' mesh has 375 wavevectors, and a listed mode's share of the heat is that of all its equivalent wavevectors together. The modes nearest Γ also stand for the longer waves that the mesh misses, so their shares, and those of the lowest frequencies, depend on the mesh.", "Tunnelling between branches is in the conductivity, and is left out of the shares of the heat and of the medians.", "The grains' walls are taken to scatter every phonon. The values by axis within one grain have the bulk crystal's tunnelling.", "The heat capacity and the diffusivity too are the vibrations' alone.", "Wavevectors q are in the reciprocal axes of the conventional cell.", "The values leave out spin–orbit coupling.", "The remaining notes are on the crystal's structure and ground state.", "With spin–orbit coupling a gap in r²SCAN is usually too narrow, so it needn't be nearer the real one than the gap without.", "The magnetic orders were compared without spin–orbit coupling, which is strong on Ir, and can change which is lowest.", "r²SCAN can choose the wrong magnetic order, or give one to a crystal that really has none."], "caution": "Some of these results are doubtful; see the notes after them.", "structure": {"cell": {"a": 10.308, "c": 9.927}, "sites": [["La", "18f", 0.0478, 0.2557, 0.6489], ["Ir", "3a", 0, 0, 0], ["O", "18f", 0.0375, 0.228, 0.405], ["O", "18f", 0.0421, 0.1772, 0.8941]], "relaxed_in": "r²SCAN", "starting_structure": "a calculated one from the Alexandria database"}, "values": {"conductivity_W_per_m_K": 2.2, "conductivity_by_axis_W_per_m_K": {"a": 2.1, "b": 2.1, "c": 2.5}, "isotopically_pure_conductivity_W_per_m_K": 2.2, "conductivity_in_100_nm_grains_W_per_m_K": 1.8, "conductivity_by_axis_within_one_100_nm_grain_W_per_m_K": {"a": 1.8, "b": 1.8, "c": 2.0}, "frequency_below_which_heat_is_carried_in_100_nm_grains_cm-1": {"50%": 54, "90%": 156}, "percent_of_heat_by_the_lowest_three_branches_in_100_nm_grains": 69, "lattice_thermal_diffusivity_mm2_per_s": 0.91, "isochoric_heat_capacity_MJ_per_m3_K": 2.46, "heat_carriers": {"median_free_path_nm": 18, "median_speed_km_per_s": 2.6, "median_lifetime_ps": 7.3, "percent_of_heat_capacity_that_carries_half_the_heat": 0.58}, "frequency_below_which_heat_is_carried_cm-1": {"50%": 53, "90%": 134}, "percent_of_heat_by_frequency_cm-1": {"0 to 50": 47, "50 to 100": 36, "100 to 150": 9, "150 to 200": 2, "200 to 250": 0, "250 to 300": 1, "300 to 350": 1, "over 350": 4}, "percent_of_heat_by_branch": {"1": 27, "2": 26, "3": 22, "4": 3, "5": 2, "6": 1, "7 to 57": 18}, "modes_that_carry_the_most_heat": [{"branch": 3, "at": "q = (1/5, 0, 0)", "equivalent_wavevectors": 6, "frequency_cm-1": 40, "speed_km_per_s": 5.2, "lifetime_ps": 9.2, "percent_of_heat": 5.8}, {"branch": 2, "at": "q = (1/5, 0, 0)", "equivalent_wavevectors": 6, "frequency_cm-1": 21, "speed_km_per_s": 2.7, "lifetime_ps": 30, "percent_of_heat": 5.1}, {"branch": 3, "at": "q = (0, 1/5, 1/5)", "equivalent_wavevectors": 6, "frequency_cm-1": 53, "speed_km_per_s": 5.1, "lifetime_ps": 8.7, "percent_of_heat": 4.5}, {"branch": 1, "at": "q = (1/5, 0, 0)", "equivalent_wavevectors": 6, "frequency_cm-1": 20, "speed_km_per_s": 2.6, "lifetime_ps": 24, "percent_of_heat": 3.9}, {"branch": 3, "at": "q = (1/5, 0, 1/5)", "equivalent_wavevectors": 6, "frequency_cm-1": 53, "speed_km_per_s": 5.0, "lifetime_ps": 7.5, "percent_of_heat": 3.7}, {"branch": 1, "at": "q = (0, 0, 1/5)", "equivalent_wavevectors": 2, "frequency_cm-1": 19, "speed_km_per_s": 2.8, "lifetime_ps": 53, "percent_of_heat": 3.1}, {"branch": 2, "at": "q = (0, 0, 1/5)", "equivalent_wavevectors": 2, "frequency_cm-1": 19, "speed_km_per_s": 2.8, "lifetime_ps": 53, "percent_of_heat": 3.1}, {"branch": 3, "at": "q = (0, 0, 1/5)", "equivalent_wavevectors": 2, "frequency_cm-1": 37, "speed_km_per_s": 5.4, "lifetime_ps": 14, "percent_of_heat": 3.1}], "heat_capacity_weighted_anharmonic_linewidth_percent_of_frequency": 5.5, "cubic_forces_at_classical_thermal_displacements_percent_of_harmonic": 21, "four_phonon_percent_of_heat_carrying_phonons_scattering": 9, "tunnelling_percent_of_conductivity": 24}, "ground_state": {"method": "r²SCAN", "program": "dft", "energy_above_hull_meV_per_atom": 0, "magnetic_order": "antiferromagnetic"}, "notes_on_the_results": {"notes": ["The forces are those of the antiferromagnetic state that was calculated, at 0 K. Its spins then have less symmetry than the crystal, so the fit averages the force constants over their domains, and misses the harmonic forces by 0.2%. Heat that the spins carry is left out, and so is their scattering of phonons. That scattering would lower the lattice's part, above all where the spins are disordered. In our test at 300 K, MnF₂, MnO and MnTe, and NiO and Fe₂O₃ with a U, came out at 0.7 to 1.4 times their measured conductivities, but Cr₂O₃ at 3.4 times.", "The conductivity would be 8% higher without four-phonon scattering, and unchanged in the relaxation-time approximation.", "Our own correction for the longest sound waves, which phono3py's mesh samples poorly, gives 13% of the conductivity.", "Tunnelling isn't calculated again for the mean values without four-phonon scattering, with one isotope of each element and in grains, but is held at 0.55 W/(m K).", "By the fitted force constants, the lowest optical mode at Γ is 85 cm⁻¹, moving the atoms mostly perpendicular to c, with 95% of its kinetic energy on La; and the lowest mode of the waves that double the cell, at q = (1/2, 0, 1/2), is 61 cm⁻¹, moving the atoms mostly perpendicular to c, with 63% of its kinetic energy on La, 24% on Ir and 12% on O.", "At 600 K its phonons are strongly damped. Heat then also shifts their frequencies, which is left out, and can change the value by a third or more.", "A separate calculation of its harmonic spectrum, by frozen waves, found no imaginary mode at its own wavevectors.", "The remaining notes are on the crystal's structure and ground state.", "The ground state's band edges weren't searched for again with spin–orbit coupling, so its gap with that may be too wide.", "Without a U, the gap in r²SCAN of a compound with moments on an open d shell can be several times too narrow."]}, "run_times": {"this_property": ["Drawing of randomly displaced supercells: 3 s on 4 vCPUs (Intel Xeon).", "r²SCAN single point, 13 runs (spin-polarised): from 4 s (152 atoms, 4 k-points) to 7 s (190 atoms, 3 k-points) on one H100 GPU, summing to 65 s.", "r²SCAN single point, 19 runs (spin-polarised): from 57 s (190 atoms, 2 k-points) to 4.7 min (190 atoms, 8 k-points) on 16 vCPUs, summing to 49 min.", "r²SCAN single point, 10 runs (spin-polarised): from 83 s (152 atoms, 2 k-points) to 8.8 min (114 atoms, 3 k-points) on 4 vCPUs, summing to 28 min.", "PBEsol+U single point, 3 runs (38 atoms, spin-polarised): from 52 s (18 k-points) to 3.5 min (72 k-points) on 4 vCPUs (Intel Xeon), summing to 7.0 min.", "PBEsol+U relaxation (38 atoms, 18 k-points, spin-polarised, 6 steps): 66 s on 4 vCPUs (Intel Xeon 6975P-C).", "PBEsol+U relaxation (38 atoms, 36 k-points, spin-polarised, 2 steps): 4 s on one H100 GPU.", "PBEsol+U single point with band energies, 2 runs (38 atoms, 72 k-points, spin-polarised): 5 s (bands at 46 k-points) and 7 s (bands at 158 k-points) on one H100 GPU.", "PBEsol+U DFPT permittivity and Born charges with their ground state (38 atoms, 40 k-points, 96-point k-mesh for the field's response in a reduced basis, spin-polarised): 15 min on 32 vCPUs (Intel Xeon).", "phono3py and FourPhonon, phonon Boltzmann transport with three-phonon scattering and randomly sampled four-phonon processes, after a fit of force constants to given forces (19 atoms, 375 three-phonon q-points): 3.8 min on 16 vCPUs (AMD EPYC).", "Together these used 24 vCPU-hours and 80 s of an H100."]}}